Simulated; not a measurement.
{"title": "an adsorbed NbF₄ taking F from the terrace, and leaving as NbF₅, on Nb(110) with 1 F on the cell's terrace", "sort": "a metal adatom's uptake of a ligand, and its desorption", "process": "chemical etching, by neutral molecules or atoms in a vacuum, with no ions, light or solvent", "equation": "*NbF₄ + *F → NbF₅(g)", "notation": "A star marks an atom or group that is bound to the metal, and (g) one molecule in the gas. The adatom is written with every ligand that touches it, whether or not that also touches the terrace.", "surface": "Nb(110), with one Nb adatom as *NbF₄, and 1 further F on the terrace in each cell (0.8 per nm²). A learned potential relaxed 240 arrangements, and DFT 3 of the lowest that have just those ligands on the adatom, a further F near it and a whole terrace. The lowest that kept those ligands and the terrace in DFT is used, and another form may be lower.", "series": [{"series": "A metal's adatom takes a ligand from the terrace and desorbs (the element that it takes: F; the atoms of that element that it already has: 4; its other ligands, which are O atoms: 0; the atoms of that element on the cell's terrace: 1)", "what_changes": "the metal and its face", "here": "Nb on Nb(110)"}, {"series": "A metal's adatom takes a ligand from the terrace and desorbs (the metal and its face: Nb on Nb(110); the atoms of that element that it already has: 4; its other ligands, which are O atoms: 0; the atoms of that element on the cell's terrace: 1)", "what_changes": "the element that it takes", "here": "F"}, {"series": "A metal's adatom takes a ligand from the terrace and desorbs (the metal and its face: Nb on Nb(110); the element that it takes: F; its other ligands, which are O atoms: 0; the atoms of that element on the cell's terrace: 1)", "what_changes": "the atoms of that element that it already has", "here": 4}, {"series": "A metal's adatom takes a ligand from the terrace and desorbs (the metal and its face: Nb on Nb(110); the element that it takes: F; the atoms of that element that it already has: 4; its other ligands, which are O atoms: 0)", "what_changes": "the atoms of that element on the cell's terrace", "here": 1}], "method": {"slab": "The slab was cut from the bulk crystal, with 4 atomic layers. The lowest 2 are held at the bulk's places. For this record DFT relaxed all but the 32 held atoms of the slab's 70 (Nb₆₅F₅), in a periodic cell of 11.41 by 11.41 Å at 109° (1.23 nm²) that is 22.5 Å high.", "dft": "Plane-wave PAW DFT, with a cutoff of 570 eV (around which the plane waves fade out), a 3×3 mesh of k-points centred on Γ, Gaussian smearing of 0.2 eV and a dipole correction. Each gas is one molecule in a box, at the same cutoff. Structures were converged on r²SCAN+rVV10's own forces, to 0.03 eV/Å unless a doubt says otherwise, by our optimiser, in which a learned potential only chooses the next point. Each energy is then a single point with a search for lower electronic states, magnetic ones included. The values in rev-vdW-DF2 and RPBE are such single points on r²SCAN+rVV10's structures, and not those methods' own minima or saddles. RPBE has no dispersion term, so can put a state that dispersion binds, as it does a large adsorbed molecule, far too high.", "search": "Paths were searched with the potential PET-MAD (PET-MAD-S 1.6, learned from r²SCAN without spin), with D3(BJ) added. From 2 choices of reacting atoms it relaxed 99 poses with the bonds half made, tried to climb from 14 of them to saddles, and drove the bonds from 10 other starts, and found 10 paths, repeats included. The choices were of these sorts: with F pulled along the terrace; with F pulled off the terrace. 2 of the lowest paths were then tried in DFT. The record gives the lowest, preferring those without side reactions. Each saddle has a negative curvature in DFT, and was followed down on both sides. A lower path, or another reaction altogether, may exist. Beside those counts, a second search from 29 new starts, with another learned potential, offered DFT two further paths. A further search with the first potential set a terrace's F down all around the group, and pulled it in from 4 places where it came to rest. The path that is given came from this last search, and the count of DFT's tries is of its paths alone. The path leaves out a move of over 1 Å on the terrace. So a learned potential tried 264 hops, turns and uptakes, in search of a whole route, with any minima that the terrace's symmetry or an exchange of like atoms relates taken as one. DFT sized 1 route, by a few steps of relaxation at new minima, and across the proposed modes of new saddles.", "zero_point_terms": "They are harmonic, from the vibrations of 9 atoms at and around the reacting bonds, with all the others held.", "warnings": "The optimiser's points go through the program's interface for dynamics, which can warn of a trajectory's energy whenever the search jumps to an unrelated structure. A real change of electronic state at a given structure shows against its single point, and is then listed as a doubt."}, "known_errors": ["This sort of step hasn't been checked against measurements. In a related check of 14 measured bonds of H, O, Cl and I atoms to metals, r²SCAN+rVV10 overbound by a mean 12% (28% in the four with a halogen), where RPBE erred by 5%.", "In 25 such steps whose site and path were searched again, from other seeds and harder, the barrier moved by a mean 0.09 eV (16%). It fell by 0.1 to 0.2 eV in four, and rose by 0.1 to 0.5 eV in six. ", "Energies are electronic ones, extrapolated to no smearing, with no zero-point, thermal or entropy terms and no spin–orbit coupling. They hold for this slab and coverage, and the slab's size wasn't varied for this case.", "The adatom stands for one that a step edge, an ion or earlier etching has supplied, and the cost of making it isn't included. Real metals often etch through a thicker reacted layer, or as dimers and trimers, which weren't calculated."], "reacting_bonds": {"mechanism_searched": "The adatom binds one more F, which may also stay bound to the terrace. The path ends at the adsorbed NbF₅, if that has a minimum, and the desorption is then given only as an energy.", "bonds_to_form": ["Nb65–F70"]}, "outcome": "One saddle was found on the path. The step's largest rise is from the surface before the step to the products apart. The path's end is barely a minimum, and would hardly last. The barrier counts from before a move of 5.2 Å to the path's start, whose own saddle wasn't located. At the path's end the new ligand is on 2 terrace atoms. ", "values": [{"quantity": "barrier", "definition": "The energy of the saddle less that of the surface before the step. The path itself starts 0.34 eV above the latter, and no saddle between those two was converged.", "eV": {"r²SCAN+rVV10": 0.72, "rev-vdW-DF2": 0.73, "RPBE": 0.88}, "agreement": "The slab's 2 methods with dispersion span 0.01 eV, or 1% of r²SCAN+rVV10's value.", "zero_point_term_to_add_eV": {"r²SCAN+rVV10": -0.02}}, {"quantity": "reverse barrier", "definition": "The energy of the saddle less that of the path's end.", "eV": {"r²SCAN+rVV10": 0.01, "rev-vdW-DF2": 0.0, "RPBE": -0.02}, "agreement": "The slab's 2 methods with dispersion span 0.01 eV.", "zero_point_term_to_add_eV": {"r²SCAN+rVV10": -0.01}}, {"quantity": "largest rise", "definition": "Each method's own largest rise from one state to a later one, between the reactants and the products, among the states that it calculated. In r²SCAN+rVV10 it's from the surface before the step to the products apart.", "eV": {"r²SCAN+rVV10": 4.11, "rev-vdW-DF2": 3.38, "RPBE": 1.96}, "agreement": "The slab's 2 methods with dispersion span 0.73 eV, or 18% of r²SCAN+rVV10's value.", "zero_point_term_to_add_eV": {"r²SCAN+rVV10": -0.01}}, {"quantity": "reaction energy", "definition": "The energy of the products apart less that of the surface before the step. It's negative where the step releases energy. The surface after was relaxed from this path's end, and may not be in its lowest form.", "eV": {"r²SCAN+rVV10": 4.11, "rev-vdW-DF2": 3.38, "RPBE": 1.96}, "agreement": "The slab's 2 methods with dispersion agree on the sign, and span 0.73 eV, or 18% of r²SCAN+rVV10's value. RPBE, without dispersion, has the same sign as r²SCAN+rVV10.", "zero_point_term_to_add_eV": {"r²SCAN+rVV10": -0.01}}, {"quantity": "reaction energy before anything leaves", "definition": "The energy of the path's end less that of the surface before the step. The path's end may not be the adsorbed product's lowest form.", "eV": {"r²SCAN+rVV10": 0.71, "rev-vdW-DF2": 0.73, "RPBE": 0.9}, "agreement": "The slab's 2 methods with dispersion agree on the sign, and span 0.02 eV, or 3% of r²SCAN+rVV10's value. RPBE, without dispersion, has the same sign as r²SCAN+rVV10.", "zero_point_term_to_add_eV": {"r²SCAN+rVV10": -0.01}}, {"quantity": "desorption energy of what leaves", "definition": "The energy of the products apart less that of the path's end. It includes the surface's relaxation afterwards, and no barrier to it was searched for. The path's end may not be the adsorbed product's lowest form.", "eV": {"r²SCAN+rVV10": 3.4, "rev-vdW-DF2": 2.65}, "zero_point_term_to_add_eV": {"r²SCAN+rVV10": 0.0}}], "rate_constants": {"about": "log₁₀ of rates in s⁻¹ over one saddle at one site, by harmonic transition-state theory. Each takes its method's energies, and r²SCAN+rVV10's quantum vibrations of the atoms that the zero-point terms cover, with those under 50 cm⁻¹ raised to that. The spread is that of the methods with dispersion. It isn't the whole error, since tunnelling, other paths, anharmonic motion and the other atoms' entropy are left out. None is given where a barrier is too low for the theory, or from a molecule that the method binds by under 3kT. They haven't been checked against measurements, and aren't rates of growth or etching.", "tables": [{"of": "From the surface before the step over the saddle. The products lie above this saddle, so the whole step can be far slower.", "rates": [{"celsius": 25, "log10_per_second": {"r²SCAN+rVV10": 0.5, "rev-vdW-DF2": 0.3, "RPBE": -2.2}, "spread_in_decades": 0.2}, {"celsius": 250, "log10_per_second": {"r²SCAN+rVV10": 5.7, "rev-vdW-DF2": 5.6, "RPBE": 4.1}, "spread_in_decades": 0.1}, {"celsius": 600, "log10_per_second": {"r²SCAN+rVV10": 8.5, "rev-vdW-DF2": 8.4, "RPBE": 7.5}, "spread_in_decades": 0.1}]}]}, "notes": ["A separate search found no form of the adsorbed product that lies more than 0.05 eV below the path's end in r²SCAN+rVV10."], "states": {"about": "All of these are r²SCAN+rVV10's, unless a key names another method. An atom's number is its place in the cell, and a bonded neighbour is any atom within about 1.3 times the sum of the covalent radii, which at a saddle can be a mere contact. Energies count from the surface before the step, with any arriving gas far away. An imaginary wavenumber is from DFT's curvature along a direction that the optimiser's model gave, so its size is a lower limit. Where a molecule has no bound empty level, its LUMO is a state of its box. A d band's centre is taken from 10 eV below the Fermi level to 5 eV above. The dipole is the whole cell's, and is positive where its positive end is on top.", "in_order": [{"state": "the surface before the step", "is": "a minimum", "energy_eV": 0.0, "lengths_Å": {"Nb65–F70": 4.51}, "bonded_neighbours_Å": {"Nb65": "F69 2.02, F68 2.02, F67 2.03, F66 2.03, Nb49 2.68, Nb54 2.68, Nb50 2.98, Nb53 2.99", "F70": "Nb56 2.20, Nb57 2.20, Nb53 2.28"}, "bader_charges_e": {"Nb65": 1.5, "F70": -0.79}, "work_function_eV": 4.38, "d_band_centres_from_the_fermi_level_eV": {"Nb65": 0.36}, "dipole_e_Å": 0.22}, {"state": "the path's start", "is": "a minimum", "energy_eV": 0.34, "lengths_Å": {"Nb65–F70": 3.92}, "other_bonds_since_the_reactants": "Nb54–F70, Nb55–F70 and Nb59–F70 formed, and Nb53–F70, Nb56–F70 and Nb57–F70 parted"}, {"state": "the saddle", "is": "a saddle", "energy_eV": 0.72, "lengths_Å": {"Nb65–F70": 2.61}, "imaginary_wavenumber_per_cm": 58, "bonded_neighbours_Å": {"Nb65": "F69 2.02, F66 2.04, F67 2.05, F68 2.25, F70 2.61, Nb54 2.52, Nb49 2.83, Nb53 3.04, Nb50 3.11", "F70": "Nb55 2.13, Nb54 2.25, Nb65 2.61"}, "bader_charges_e": {"Nb65": 1.45, "F70": -0.78}, "work_function_eV": 4.38, "dipole_e_Å": 0.22, "other_bonds_since_the_reactants": "Nb54–F70, Nb55–F70 and Nb58–F68 formed, and Nb53–F70, Nb56–F70 and Nb57–F70 parted"}, {"state": "the path's end", "is": "a minimum", "energy_eV": 0.71, "lengths_Å": {"Nb65–F70": 2.32}, "bonded_neighbours_Å": {"Nb65": "F69 2.03, F67 2.05, F66 2.05, F68 2.30, F70 2.32, Nb54 2.49, Nb49 2.88, Nb53 3.08, Nb50 3.08", "F70": "Nb55 2.22, Nb54 2.28, Nb65 2.32"}, "bader_charges_e": {"Nb65": 1.48, "F70": -0.78}, "work_function_eV": 4.4, "dipole_e_Å": 0.21, "other_bonds_since_the_reactants": "Nb54–F70, Nb55–F70 and Nb58–F68 formed, and Nb53–F70, Nb56–F70 and Nb57–F70 parted"}, {"state": "the surface after the step", "is": "a minimum", "work_function_eV": 4.67, "dipole_e_Å": 0.04}, {"state": "the leaving gas", "is": "a molecule of NbF₅", "lengths_Å": {"Nb65–F70": 1.87}, "bonded_neighbours_Å": {"Nb65": "F66 1.84, F68 1.84, F69 1.84, F67 1.87, F70 1.87", "F70": "Nb65 1.87"}, "bader_charges_e": {"Nb65": 3.08, "F70": -0.64}, "homo_lumo_gap_eV": {"r²SCAN+rVV10": 6.54}}]}, "structures": {"about": "Positions in Å of the reacting groups and the atoms that hold them, with the vacuum along +z. The minima and saddles are r²SCAN+rVV10's. The slab is periodic in its plane, so two bonded atoms may be printed a cell apart.", "the path's start": "Nb49 3.77 5.33 12.91; Nb50 2.86 8.05 13.20; Nb53 6.67 5.31 13.14; Nb54 5.75 8.08 13.10; Nb55 4.57 10.86 12.86; Nb58 8.66 8.00 12.85; Nb59 7.64 10.75 12.89; Nb65 4.69 6.57 15.06; F66 6.33 5.33 15.24; F67 3.10 7.80 15.34; F68 6.11 7.97 15.30; F69 3.56 4.90 15.08; F70 6.08 10.14 14.21", "the saddle": "Nb49 3.82 5.41 13.04; Nb50 2.83 8.07 13.14; Nb53 6.70 5.28 13.09; Nb54 5.76 8.12 12.84; Nb55 4.67 10.89 12.93; Nb58 8.64 8.02 12.98; Nb59 7.68 10.80 12.89; Nb65 5.09 7.01 15.00; F66 6.49 5.54 15.20; F67 3.32 8.01 15.24; F68 7.11 7.94 14.67; F69 3.87 5.41 15.21; F70 5.27 9.56 14.48", "the path's end": "Nb49 3.83 5.41 13.05; Nb50 2.79 8.07 13.12; Nb53 6.68 5.32 13.11; Nb54 5.76 8.13 12.81; Nb55 4.69 10.85 12.97; Nb58 8.66 8.03 12.97; Nb59 7.66 10.83 12.88; Nb65 5.06 7.15 14.99; F66 6.46 5.66 15.21; F67 3.20 7.98 15.21; F68 7.16 8.01 14.61; F69 3.89 5.50 15.20; F70 5.16 9.43 14.60"}, "run_times": ["search for an adatom's site with the learned potential PET-MAD and D3(BJ), 2 runs (70 atoms): 543 to 660 s each on 16 vCPUs (AMD EPYC).", "r²SCAN+rVV10 relaxation, with the learned potential PET-MAD choosing the steps, 8 runs (64 to 70 atoms): 137 to 640 s each on 16 vCPUs (AMD EPYC, Intel Xeon).", "r²SCAN+rVV10 single point, with a search for lower electronic states, 14 runs (64 to 70 atoms): 861 to 3,512 s each on 16 vCPUs (AMD EPYC, Intel Xeon).", "r²SCAN+rVV10 relaxations of a molecule in the DFT code, from several shapes and spins (6 atoms): 124 s on 8 vCPUs (AMD EPYC).", "search for the step's paths with the learned potential PET-MAD and D3(BJ) (70 atoms): 850 s on 16 vCPUs (Intel Xeon).", "starts for a second search with the learned potential PET-MAD and D3(BJ) (70 atoms): 401 s on 8 vCPUs (AMD EPYC).", "searches for saddles and their ends with a learned potential, and not DFT, 6 runs (70 atoms): 79 to 148 s each on one shared H100.", "single points on a second search's paths with the learned potential PET-MAD and D3(BJ) (70 atoms): 97 s on 4 vCPUs (AMD EPYC).", "r²SCAN+rVV10 search for saddles and their ends in the DFT code, with the learned potential PET-MAD choosing the steps, 2 runs (70 atoms): 1,689 to 3,405 s each on 16 vCPUs (AMD EPYC).", "r²SCAN+rVV10 relaxation of a molecule in the DFT code, with the learned potential PET-MAD choosing the steps, 2 runs (6 atoms): 69 to 71 s each on 8 vCPUs (Intel Xeon).", "r²SCAN+rVV10 single point of a molecule in the DFT code, with a search for lower electronic states, 2 runs (6 atoms): 39 to 45 s each on 8 vCPUs (AMD EPYC).", "rev-vdW-DF2 single point of a molecule in the DFT code, with a search for lower electronic states (6 atoms): 26 s on 8 vCPUs (AMD EPYC).", "RPBE single point of a molecule in the DFT code, with a search for lower electronic states (6 atoms): 17 s on 8 vCPUs (AMD EPYC).", "rev-vdW-DF2 single point, with a search for lower electronic states, 2 runs (70 atoms): 379 to 449 s each on 16 vCPUs (AMD EPYC, Intel Xeon).", "RPBE single point, with a search for lower electronic states, 2 runs (70 atoms): 272 to 417 s each on 16 vCPUs (AMD EPYC).", "rev-vdW-DF2 single points on 3 structures in the DFT code, with a search for lower electronic states, 2 runs (70 atoms): 1,094 to 1,668 s each on 16 vCPUs (Intel Xeon).", "RPBE single points on 3 structures in the DFT code, with a search for lower electronic states, 2 runs (70 atoms): 1,192 to 1,910 s each on 16 vCPUs (AMD EPYC, Intel Xeon).", "r²SCAN+rVV10 force constants by finite differences in the DFT code, 7 runs (64 to 70 atoms): 556 to 3,434 s each on 16 vCPUs (AMD EPYC, Intel Xeon).", "r²SCAN+rVV10 force constants by finite differences in the DFT code (6 atoms): 389 s on 8 vCPUs (Intel Xeon).", "search for paths from an adatom's other sides with the learned potential PET-MAD and D3(BJ) (70 atoms): 816 s on 16 vCPUs (AMD EPYC).", "relaxations with a learned potential, and not DFT (70 atoms): 1 s on one shared H100.", "r²SCAN+rVV10 rough relaxation of a proposed saddle across its mode in the DFT code, with the learned potential PET-MAD choosing the steps, 4 runs (70 atoms): 140 to 202 s each on 16 vCPUs (Intel Xeon).", "r²SCAN+rVV10 rough relaxation of a proposed minimum in the DFT code, with the learned potential PET-MAD choosing the steps, 3 runs (70 atoms): 182 to 233 s each on 16 vCPUs (AMD EPYC 9755)."]}